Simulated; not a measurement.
{"formula": "Hg2ZnSe3", "space_group": "Cc", "property": "surface energy and work function", "of": {"face": "(0 0 1)", "terminations": ["2 Se, with Hg2Zn at 0.78 Å beneath it as cut", "Se, with Hg2Zn at 2.45 Å beneath it as cut"]}, "method": {"name": "r²SCAN+rVV10 on a slab", "program": "dft", "known_error": "In our r²SCAN tests, work functions were 0.2 eV too low on average and up to 0.7 (37 faces of 16 crystals), and five elements' mean surface energies within 21% of measurement; compounds' are untested."}, "notes": ["The surface stress is rough: in our test on one face of a metal, it went from 0.8 to 1.9 N/m with the mesh and the thickness.", "The cut breaks 8.6 Hg–Se (2.65 to 2.66 Å) and 2.2 Zn–Se (2.45 Å) bonds per nm², for the two new faces together.", "The slab's two sides differ, so its energy and stress are their means, and any pair of numbers is in the order of the terminations.", "The slab is bare and stoichiometric. A learned potential (PET-OMat) chose its cut and starting positions, from which r²SCAN+rVV10 relaxed it, with its middle held. A reconstruction may have been missed, and no other thickness was tried.", "The values leave out spin–orbit coupling."], "caution": "Some of these results are doubtful; see the notes after them.", "values": {"mean_surface_energy_J_per_m2": 0.66, "work_function_eV": [4.43, 5.62], "mean_tensile_surface_stress_averaged_over_directions_N_per_m": 0.0, "outer_atoms_move_out_from_slab_middle_A": [{"Se": 0.41}, {"Se": -0.82}]}, "structure": {"cell": {"a": 7.29, "b": 12.711, "c": 7.276, "beta": 109.05}, "sites": [["Hg", "4a", 0, 0.0847, 0], ["Hg", "4a", 0.0058, 0.2569, 0.5009], ["Zn", "4a", 0.0007, 0.4203, -0.0008], ["Se", "4a", 0.1147, 0.4287, 0.3566], ["Se", "4a", 0.1213, 0.2623, 0.8863], ["Se", "4a", 0.1468, 0.0852, 0.3861]], "relaxed_in": "r²SCAN+rVV10", "starting_structure": "a calculated one from the Alexandria database", "slab": {"atoms": 24, "thickness_A": 13.8, "surface_cell": {"a": 7.29, "b": 7.33, "gamma": 60.2}}}, "ground_state": {"method": "r²SCAN+rVV10", "program": "dft", "energy_above_hull_meV_per_atom": 23, "magnetic_order": "none"}, "notes_on_the_results": {"notes": ["Relaxing forms new Hg–Se bonds of 2.62 Å in place of severed ones.", "It moves Se atoms by up to 2.3 Å, so the values are of a face that has rearranged, and may no longer end as it was cut.", "The slab has a gap of 0.11 eV, at whose middle the Fermi level is taken.", "Another cut of this face gives 0.57 J/m², as the mean of its two sides.", "The remaining notes are on the crystal's structure and ground state.", "The ground state's bands, in r²SCAN+rVV10, touch or overlap only slightly, and that functional can close a real gap."]}, "run_times": {"this_property": ["The learned potential PET-OMat, first guess at the structure, which DFT may not use (12 atoms): 11 s on 4 vCPUs (AMD EPYC).", "The learned potential PET-OMat, screening and relaxations of candidate slabs, 3 runs (at most 112 atoms): from 65 s (1 face) to 6.3 min (14 faces) on 16 vCPUs, summing to 8.8 min.", "r²SCAN+rVV10 relaxation in a fixed cell (24 atoms, 25 k-points, cell with vacuum, 6 steps): 6 s on one H100 GPU.", "r²SCAN+rVV10 relaxation in a fixed cell (24 atoms, 25 k-points, cell with vacuum, 8 steps): 4.1 min on 4 vCPUs (AMD EPYC 9R45).", "r²SCAN+rVV10 single point, 3 runs: from 3.8 min (12 atoms, 704 k-points) to 4.6 min (24 atoms, 64 k-points, cell with vacuum) on 4 vCPUs, summing to 13 min.", "r²SCAN+rVV10 single point with band energies (24 atoms, 64 k-points, bands at 20 k-points, cell with vacuum): 2.3 min on 16 vCPUs (AMD EPYC).", "r²SCAN+rVV10 single point with band energies, 5 runs (cell with vacuum): from 63 s (24 atoms, 64 k-points, bands at 20 k-points) to 6.8 min (48 atoms, 40 k-points, bands at 17 k-points) on 16 vCPUs, summing to 14 min.", "r²SCAN+rVV10 relaxation in a fixed cell, 4 runs (cell with vacuum): from 60 s (24 atoms, 25 k-points, 8 steps) to 8.4 min (48 atoms, 15 k-points, 19 steps) on 16 vCPUs, summing to 14 min.", "r²SCAN+rVV10 single point, 7 runs: from 55 s (24 atoms, 64 k-points, cell with vacuum) to 5.0 min (24 atoms, 400 k-points) on 16 vCPUs, summing to 17 min.", "Together these used 16 vCPU-hours and 6 s of an H100.", "These runs were for 6 cuts of its faces together."]}}